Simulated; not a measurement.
{"material": "amorphous Ta₀.₉La₀.₁O₁.₄₆N₀.₆₃ on GaN", "family": "amorphous insulators on GaN and silicon carbide", "design": {"channel": "GaN", "host": "Ta", "guest": "La", "share": 0.1, "nitrogen": 0.3}, "what": "one cell of amorphous Ta₀.₉La₀.₁O₁.₄₆N₀.₆₃", "formula": "La3Ta29N20O47", "method": "Quenched from the melt with the learned potential PET-MAD, which also gave the vibrations, and relaxed with its cell in r²SCAN (our DFT code). The gap with vibrations is from one snapshot, so its difference from the gap at rest is noisy. A gap is at Γ. It passes over one filled level for every 20 anions, and up to as many empty ones that are spread over fewer than ten atoms. The optical permittivity is from r²SCAN in VASP.", "check_against_measurements": {"summary": "Barriers for holes were compared with 18 photoemission values from three groups, mostly of simple oxides on GaN. A change of insulator within one group's values was 0.63 eV off, against 1.03 eV for predicting no change, but among the metal oxides alone it was hardly better than predicting no change. Barriers for electrons failed the same check (1.6 eV off, no better than no change), and oxynitrides, the interface's own dipole and the other properties are unchecked.", "properties": {"barrier for holes": {"bar": "missed, with an error in a change of 0.63 eV, where 0.5 was allowed and predicting no change gives 1.03", "least_change_taken_as_resolved": "0.65 eV"}}, "failed": {"barrier for electrons": "an error in a change of 1.63 eV, against a bar of 0.50 and 1.60 for predicting no change"}}, "known_limit": "Against 12 measured cases on GaN and SiC, ten of this method's conduction edges were within about 0.8 eV, as often high as low. MgO's was about 3 eV too low, and that of an oxide of Al and Ti 1.5 eV too high. So a change in the barrier for electrons between insulators was no better than predicting none.", "caveats": ["By our own rule, a cell is partly crystallised if its cations' strongest Bragg peak is over half a perfect crystal's. Glassy ones have 0.15 to 0.4 of it, and some lie between.", "The hybrid's gaps of these glasses can miss those of real films by about 2 eV either way. Silica's is 9.9 eV against a measured 8.9 (Afanas'ev and Stesmans, 2000), and MgO's barriers on GaN are 2.3 eV for holes and 0.1 for electrons, against a measured 1.2 and 2.8 (Supardan and colleagues, 2019)."], "quench_ps": 13.8, "partly_crystallised": false, "density_g_cm3": 8.089, "optical_permittivity_zz": 5.476, "gap_ev": {"r2scan": 2.93, "hse06": 3.741, "dielectric_dependent_pbe0": 3.967, "dielectric_dependent_pbe0_with_vibrations": 3.824}, "cations": {"La": {"anions_around": 7.333, "median_bond_angstrom": 2.525}, "Ta": {"anions_around": 5.621, "median_bond_angstrom": 2.0}}, "largest_force_left_ev_angstrom": 0.035, "structure_from_learned_potential": {"lattice_angstrom": [[11.114, 0.0, 0.0], [0.0, 11.114, 0.0], [0.0, 0.0, 11.114]], "sites_fractional": [["O", 0.0676, 0.119, 0.875], ["Ta", 0.6088, 0.0823, 0.1851], ["Ta", 0.6393, 0.1703, 0.4904], ["Ta", 0.3071, 0.1131, 0.1437], ["O", 0.1855, 0.2434, 0.114], ["N", 0.4206, 0.4667, 0.2793], ["O", 0.4282, 0.7014, 0.7214], ["Ta", 0.3028, 0.6282, 0.6316], ["Ta", 0.0471, 0.2325, 0.003], ["O", 0.6647, 0.6656, 0.6315], ["O", 0.3429, 0.978, 0.2402], ["N", 0.9477, 0.1116, 0.0926], ["Ta", 0.961, 0.4785, 0.6189], ["Ta", 0.781, 0.1516, 0.9265], ["O", 0.9031, 0.347, 0.2098], ["O", 0.2553, 0.5412, 0.7825], ["O", 0.3752, 0.6383, 0.4742], ["O", 0.388, 0.4672, 0.6026], ["Ta", 0.4684, 0.4956, 0.4353], ["N", 0.7162, 0.2608, 0.3576], ["Ta", 0.8898, 0.9772, 0.6724], ["La", 0.0852, 0.6882, 0.1774], ["O", 0.6394, 0.7176, 0.857], ["O", 0.2929, 0.7594, 0.1276], ["N", 0.5184, 0.9359, 0.8175], ["O", 0.8474, 0.594, 0.35], ["N", 0.4352, 0.2168, 0.8163], ["O", 0.0335, 0.112, 0.6166], ["O", 0.1198, 0.7319, 0.3819], ["Ta", 0.6492, 0.8447, 0.9905], ["N", 0.9412, 0.1225, 0.3722], ["O", 0.7427, 0.8201, 0.417], ["Ta", 0.8732, 0.9464, 0.3781], ["O", 0.993, 0.5409, 0.7958], ["O", 0.3207, 0.2336, 0.2854], ["N", 0.4724, 0.0987, 0.5789], ["N", 0.5362, 0.4524, 0.7893], ["Ta", 0.8868, 0.9295, 0.1009], ["O", 0.1625, 0.614, 0.9872], ["O", 0.1674, 0.4978, 0.2351], ["N", 0.911, 0.3919, 0.4677], ["O", 0.4756, 0.8147, 0.3416], ["Ta", 0.1409, 0.9367, 0.8881], ["O", 0.7482, 0.8843, 0.6953], ["O", 0.9081, 0.6576, 0.566], ["N", 0.703, 0.2017, 0.0995], ["Ta", 0.8507, 0.1834, 0.2323], ["O", 0.0274, 0.8791, 0.0124], ["O", 0.2146, 0.7806, 0.6125], ["La", 0.5512, 0.3475, 0.9929], ["O", 0.5115, 0.8682, 0.5632], ["N", 0.0438, 0.3318, 0.6563], ["Ta", 0.8529, 0.4576, 0.0596], ["N", 0.7594, 0.9766, 0.9648], ["O", 0.8881, 0.2924, 0.9485], ["N", 0.5406, 0.0786, 0.3555], ["O", 0.1594, 0.2664, 0.4338], ["N", 0.7343, 0.4865, 0.9359], ["N", 0.9543, 0.8685, 0.2529], ["Ta", 0.4416, 0.9626, 0.4361], ["N", 0.7633, 0.0143, 0.2386], ["N", 0.6423, 0.5249, 0.4292], ["O", 0.0404, 0.4128, 0.0255], ["O", 0.6519, 0.2211, 0.8643], ["O", 0.3469, 0.4398, 0.0393], ["Ta", 0.0678, 0.7483, 0.5311], ["Ta", 0.6811, 0.5435, 0.787], ["Ta", 0.5837, 0.8186, 0.7077], ["Ta", 0.288, 0.3994, 0.194], ["N", 0.5431, 0.9455, 0.0975], ["Ta", 0.1209, 0.4922, 0.8845], ["O", 0.6298, 0.2796, 0.6225], ["N", 0.9623, 0.8949, 0.5249], ["Ta", 0.3238, 0.2037, 0.4688], ["O", 0.4652, 0.3119, 0.471], ["Ta", 0.4178, 0.0641, 0.7462], ["O", 0.5238, 0.7215, 0.0734], ["Ta", 0.769, 0.4336, 0.3391], ["O", 0.2373, 0.0258, 0.0174], ["O", 0.7985, 0.4731, 0.6837], ["Ta", 0.4722, 0.3259, 0.6825], ["N", 0.2879, 0.2479, 0.635], ["O", 0.7637, 0.0636, 0.5286], ["O", 0.2864, 0.0342, 0.4542], ["O", 0.9156, 0.6031, 0.0847], ["O", 0.1623, 0.3144, 0.867], ["O", 0.718, 0.4618, 0.1765], ["Ta", 0.0057, 0.2429, 0.4903], ["O", 0.1173, 0.576, 0.5841], ["O", 0.4544, 0.1721, 0.097], ["O", 0.009, 0.9073, 0.7711], ["Ta", 0.4351, 0.8254, 0.1793], ["Ta", 0.7562, 0.6671, 0.477], ["La", 0.3668, 0.6514, 0.9381], ["O", 0.8481, 0.1102, 0.7703], ["O", 0.2446, 0.0342, 0.7614], ["O", 0.7684, 0.7906, 0.0938], ["O", 0.2419, 0.8139, 0.8738], ["Ta", 0.1458, 0.2063, 0.7258]]}, "structure_after_r2scan": {"lattice_angstrom": [[10.979, -0.099, 0.154], [-0.099, 11.133, -0.007], [0.154, -0.007, 11.249]], "sites_fractional": [["O", 0.0607, 0.1198, 0.8767], ["Ta", 0.6068, 0.0745, 0.1826], ["Ta", 0.6391, 0.1725, 0.4921], ["Ta", 0.302, 0.1094, 0.1451], ["O", 0.1843, 0.2456, 0.1142], ["N", 0.4164, 0.4611, 0.2841], ["O", 0.4294, 0.704, 0.7199], ["Ta", 0.3025, 0.6297, 0.6292], ["Ta", 0.0476, 0.2339, 0.0049], ["O", 0.6673, 0.6656, 0.6327], ["O", 0.3443, 0.9748, 0.2349], ["N", 0.9471, 0.112, 0.0952], ["Ta", 0.9611, 0.481, 0.6206], ["Ta", 0.7846, 0.1426, 0.9258], ["O", 0.9044, 0.349, 0.2086], ["O", 0.2576, 0.542, 0.7818], ["O", 0.379, 0.637, 0.4738], ["O", 0.3877, 0.4689, 0.6018], ["Ta", 0.4694, 0.4939, 0.4346], ["N", 0.7213, 0.2657, 0.3627], ["Ta", 0.8932, 0.9753, 0.6726], ["La", 0.0822, 0.6873, 0.1787], ["O", 0.6356, 0.7207, 0.8577], ["O", 0.2896, 0.76, 0.1229], ["N", 0.5072, 0.9439, 0.801], ["O", 0.8571, 0.5969, 0.3506], ["N", 0.4339, 0.2211, 0.812], ["O", 0.0301, 0.1137, 0.616], ["O", 0.121, 0.7344, 0.3822], ["Ta", 0.6603, 0.8288, 0.0014], ["N", 0.9441, 0.1268, 0.3697], ["O", 0.7465, 0.8192, 0.4181], ["Ta", 0.8767, 0.9522, 0.3791], ["O", 0.9928, 0.5434, 0.7962], ["O", 0.3178, 0.2284, 0.2829], ["N", 0.4695, 0.0967, 0.5713], ["N", 0.5336, 0.4558, 0.7903], ["Ta", 0.8903, 0.9335, 0.1084], ["O", 0.1632, 0.6119, 0.9867], ["O", 0.1642, 0.4983, 0.2343], ["N", 0.9168, 0.3961, 0.47], ["O", 0.47, 0.8142, 0.3413], ["Ta", 0.1385, 0.9373, 0.889], ["O", 0.7491, 0.8839, 0.6963], ["O", 0.9117, 0.657, 0.5652], ["N", 0.7031, 0.1983, 0.1069], ["Ta", 0.8458, 0.1867, 0.2367], ["O", 0.0252, 0.8751, 0.0127], ["O", 0.2226, 0.7846, 0.6067], ["La", 0.5471, 0.3417, 0.9869], ["O", 0.5231, 0.8685, 0.5557], ["N", 0.0418, 0.3337, 0.6567], ["Ta", 0.85, 0.456, 0.0566], ["N", 0.7637, 0.9692, 0.9705], ["O", 0.8853, 0.2896, 0.9508], ["N", 0.5425, 0.0801, 0.3538], ["O", 0.1614, 0.2717, 0.4363], ["N", 0.7302, 0.487, 0.9362], ["N", 0.9636, 0.879, 0.2545], ["Ta", 0.4436, 0.9609, 0.4354], ["N", 0.7625, 0.013, 0.2449], ["N", 0.6459, 0.5263, 0.4273], ["O", 0.0389, 0.4122, 0.0245], ["O", 0.6486, 0.2035, 0.8742], ["O", 0.35, 0.4407, 0.044], ["Ta", 0.0717, 0.7534, 0.531], ["Ta", 0.68, 0.5484, 0.7893], ["Ta", 0.578, 0.8219, 0.7047], ["Ta", 0.2841, 0.3977, 0.1949], ["N", 0.546, 0.934, 0.0945], ["Ta", 0.1194, 0.4932, 0.8824], ["O", 0.6286, 0.2818, 0.623], ["N", 0.9648, 0.8975, 0.5235], ["Ta", 0.3241, 0.2015, 0.4665], ["O", 0.4666, 0.3116, 0.4715], ["Ta", 0.4095, 0.0699, 0.7382], ["O", 0.5251, 0.7107, 0.0787], ["Ta", 0.7779, 0.4384, 0.337], ["O", 0.23, 0.0283, 0.0164], ["O", 0.7979, 0.4743, 0.6872], ["Ta", 0.4705, 0.331, 0.6821], ["N", 0.2856, 0.2444, 0.6336], ["O", 0.7625, 0.0679, 0.5297], ["O", 0.285, 0.0331, 0.4511], ["O", 0.9164, 0.6012, 0.0778], ["O", 0.1601, 0.3159, 0.865], ["O", 0.7205, 0.4635, 0.1792], ["Ta", 0.0044, 0.2454, 0.4915], ["O", 0.1221, 0.5805, 0.5865], ["O", 0.4534, 0.1601, 0.093], ["O", 0.0082, 0.9058, 0.7707], ["Ta", 0.4338, 0.819, 0.1802], ["Ta", 0.7586, 0.6681, 0.4788], ["La", 0.3679, 0.6552, 0.9349], ["O", 0.8458, 0.1093, 0.7691], ["O", 0.2354, 0.0379, 0.7601], ["O", 0.7748, 0.7868, 0.1077], ["O", 0.2409, 0.8167, 0.8717], ["Ta", 0.139, 0.2068, 0.7258]]}, "run_times": ["r²SCAN and HSE06 on the channel's crystal in our DFT code (4 atoms): 11 s on 16 vCPUs (Intel Xeon).", "melt, quench and vibrations of the glass with PET-MAD, 6 runs (99 atoms): 2,237 to 3,232 s each on 4 vCPUs (AMD EPYC).", "r²SCAN relaxation of the glass in our DFT code, 6 runs (99 atoms): 227 to 2,453 s each on 16 vCPUs (AMD EPYC, Intel Xeon).", "levels of the glass in our DFT code, once with HSE06 and twice with dielectric-dependent PBE0, 6 runs (99 atoms): 303 to 425 s each on 16 vCPUs (Intel Xeon).", "melt and quench of the insulator on the channel with PET-MAD, 10 runs (281 atoms): 1,267 to 1,944 s each on 16 vCPUs (AMD EPYC).", "r²SCAN relaxation of the stack in our DFT code, 10 runs (371 atoms): 346 to 812 s each on 16 vCPUs (AMD EPYC, Intel Xeon)."]}